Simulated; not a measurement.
{"formula": "MgRuO4", "space_group": "P2/c", "property": "Bader charges", "method": {"name": "r²SCAN, with Bader's analysis of the density", "program": "our DFT code", "known_error": "In our tests on over 100 crystals, our DFT code's and VASP's mean charges of an element differed by 0.01 e in the median, and by about 0.3 e at most, in perchlorates, where our DFT code's match a calculation with all the electrons."}, "notes": ["Sites are numbered by element in the order of the structure's list, and are given only where an element's atoms differ by 0.05 e or more.", "A Bader charge is not an oxidation state: in a salt it's usually smaller, and in an alloy it also counts how the atoms share the space.", "Our own script averages the atoms' charges, and gives any maximum of the density on a bond between two like atoms of a non-metal or metalloid to those atoms.", "The remaining notes are on the crystal's structure and ground state.", "r²SCAN can choose the wrong magnetic order, or give one to a crystal that really has none."], "caution": "The crystal's structure or ground state is in some doubt; see the notes after the results.", "structure": {"cell": {"a": 4.637, "b": 5.502, "c": 5.048, "beta": 92.88}, "sites": [["Mg", "2e", 0, 0.1655, 0.25], ["Ru", "2f", 0.5, 0.6623, 0.25], ["O", "4g", 0.236, 0.1328, 0.6066], ["O", "4g", 0.2881, 0.3834, 0.0701]], "relaxed_in": "r²SCAN", "starting_structure": "a calculated one from the Open Quantum Materials Database"}, "values": {"mean_charges_e": {"Mg": 1.77, "Ru": 2.27, "O": -1.01}, "charges_of_unlike_sites_e": {"O1": -0.99, "O2": -1.03}, "mean_basin_volumes_Å3": {"Mg": 4.7, "Ru": 9.4, "O": 12.6}}, "ground_state": {"method": "r²SCAN", "program": "our DFT code", "energy_above_hull_meV_per_atom": 43, "magnetic_order": "antiferromagnetic"}, "notes_on_the_results": {"notes": ["The remaining notes are on the crystal's structure and ground state.", "In its magnetic order, a distortion shifts atoms by up to 0.07 Å, which is averaged out in the structure that is given.", "Without a U, the gap in r²SCAN of a compound with moments on an open d shell can be several times too narrow.", "The ground state leaves out spin–orbit coupling, which is strong on Ru, and can change or remove the moments, and with them the order and any gap."]}, "run_times": {"this_property": ["Our DFT code, r²SCAN single point with Bader charges (48 atoms, 80 k-points, spin-polarised): 1.9 min on 16 vCPUs (Intel Xeon)."]}}